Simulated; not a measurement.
{"formula": "BaRuZn3", "space_group": "Imma", "property": "electric field gradients and quadrupole couplings", "method": {"name": "r²SCAN", "program": "dft", "known_error": "In our tests on 74 crystals, 83 quadrupole couplings of various elements lay typically 10% from the measured ones, and within 25% four times in five, though small ones can be far off."}, "notes": ["The gradients are for atoms at rest. Vzz is the tensor's principal value of largest size. A coupling is the size of eQVzz/h, for the isotope's tabulated quadrupole moment Q (Stone, IAEA, INDC(NDS)-0833, 2021). A site's number counts its element's sites in the structure's order."], "caution": "Some of these results are doubtful; see the notes after them.", "values": {"sites": {"Ba": {"Vzz_1e21_V_per_m2": -3.18, "asymmetry": 0.15, "isotope": "137Ba", "quadrupole_coupling_size_MHz": 18.1, "highest_NQR_line_MHz": 9.11}, "Ru": {"Vzz_1e21_V_per_m2": 4.03, "asymmetry": 0.02, "isotope": "101Ru", "quadrupole_coupling_size_MHz": 44.8, "highest_NQR_line_MHz": 13.4}, "Zn1": {"Vzz_1e21_V_per_m2": -10.0, "asymmetry": 0.2, "Vzz_axis": "along b", "isotope": "67Zn", "quadrupole_coupling_size_MHz": 29.5, "highest_NQR_line_MHz": 8.78}, "Zn2": {"Vzz_1e21_V_per_m2": -10.5, "asymmetry": 0.12, "Vzz_axis": "towards a neighbouring Ru", "isotope": "67Zn", "quadrupole_coupling_size_MHz": 31.1, "highest_NQR_line_MHz": 9.3}}}, "structure": {"cell": {"a": 6.67, "b": 9.507, "c": 7.004}, "sites": [["Ba", "4e", 0, 0.25, 0.4089], ["Ru", "4a", 0, 0, 0], ["Zn", "4e", 0, 0.25, 0.9135], ["Zn", "8g", 0.25, 0.5482, 0.25]], "relaxed_in": "r²SCAN", "starting_structure": "a guess, made by putting other elements into another crystal's structure, and relaxing or resizing it with learned potentials"}, "ground_state": {"method": "r²SCAN", "program": "dft", "energy_above_hull_meV_per_atom": 5, "magnetic_order": "none"}, "notes_on_the_results": {"notes": ["At Ba and Ru, a coarser mesh of k-points may change the gradient by up to a quarter, or by 0.04 × 10²¹ V/m² where it is small."]}, "run_times": {"this_property": ["r²SCAN single point with electric field gradients, 2 runs (10 atoms): 20 s (10×10×10 k-mesh) and 31 s (12×12×12 k-mesh) on 16 vCPUs (AMD EPYC)."]}}